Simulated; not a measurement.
{"formula": "VF4", "space_group": "C2/m", "property": "relaxed structure and formation energy", "method": {"name": "r²SCAN+U+rVV10 (U = 1 eV on V)", "program": "dft", "known_error": "On oxides and halides with a U in our tests, it missed measured formation enthalpies by 0.03 eV per atom and volumes by 2% on average; but in 131 F-rich crystals, r²SCAN+rVV10, mostly without a U, made every volume smaller than the measured one, by 6% on average. Its competing phases and elements may have used any of our builds. Put on one zero, their energies agreed within 0.13 meV per atom in nine of ten, but about one magnetic run in fifty ended in another state."}, "notes": ["The hull is built from a list of measured and predicted phases of these elements, in the same method. Most of those were relaxed by a learned potential and then loosely by DFT, which in a few left the potential's cell as it was.", "The energies of the metals with a U, and of O₂, F₂ and Cl₂, each have a shift that is fitted to measured formation enthalpies.", "In our tests on fluorides of Cr and Co, the method favoured the metal's higher valence by about 0.2 eV per metal atom, which bears on the energy above the hull.", "A label such as F1 counts that element's sites, in the structure's order.", "The formation energy is relative to V's fitted energy and F₂'s fitted energy.", "In our tests on five chlorides and bromides, the gap in r²SCAN with a U was up to 1.5 eV too narrow. We have tested no fluoride, whose gap may be several eV too narrow.", "r²SCAN+U+rVV10 can choose the wrong magnetic order, or give one to a crystal that really has none.", "A U can give moments to a compound with one d electron that really has none, as it does the metal SrVO₃, and VO₂, whose ions really pair."], "caution": "Some of these results are doubtful; see the notes after them.", "structure": {"cell": {"a": 9.806, "b": 3.018, "c": 4.617, "beta": 116.52}, "sites": [["V", "2a", 0, 0, 0], ["F", "4i", 0.1174, 0, 0.4125], ["F", "4i", 0.3882, 0, 0.051]], "relaxed_in": "r²SCAN+U+rVV10 (U = 1 eV on V)", "before_relaxation": {"source": "a calculated one from the Materials Project", "space_group": "P2_1/c", "cell": {"a": 4.935, "b": 6.176, "c": 10.392, "beta": 114.13}, "sites": [["V", "4e", 0.0024, 0.1728, 0.2506], ["F", "4e", 0.1699, 0.6667, 0.1298], ["F", "4e", 0.2238, 0.1752, 0.1525], ["F", "4e", 0.2353, 0.0697, 0.8577], ["F", "4e", 0.241, 0.5861, 0.8549]]}}, "values": {"formation_energy_eV_per_atom": -2.93, "energy_above_hull_meV_per_atom": 52, "band_gap_eV": 2.21, "gap_is_direct": false, "least_direct_gap_eV": 2.26, "density_g_per_cm3": 3.45, "volume_Å3_per_atom": 12.23, "magnetic_order": "ferromagnetic", "kind_of_order_is_decided_in_this_method": false, "net_moment_μB_per_formula_unit": 1.0, "dimensions_of_bonding": 1, "is_polar": false, "nearest_neighbours_Å": {"V–F": 1.73}, "neighbours": {"V": "6 F (2 at 1.73 and 4 at 1.94 Å, the nearest two 180° apart) [VF₆ octahedron, uneven bonds, angles 78 to 102°]", "F1": "1 V at 1.73 Å", "F2": "2 V at 1.94 Å (102° apart)"}, "shortest_distances_of_other_pairs_Å": {"V–V": 3.02}, "lowest_mixture_of_other_formulas": [{"formula": "V2F7", "space_group": "Imma", "share_of_atoms": 0.6, "formation_energy_eV_per_atom": -3.058, "structure_is_from": "the Materials Project"}, {"formula": "VF5", "space_group": "Pnma", "share_of_atoms": 0.4, "formation_energy_eV_per_atom": -2.775, "structure_is_from": "the Materials Project"}], "energy_above_that_mixture_meV_per_atom": 15}, "measured": ["Measured on VF4 (P21/m): density 3.15 g/cm³.", "Measured on VF4 (hexagonal): density 3150 kg/m³, or 3.15 g/cm³.", "Measured on VF4 (P21/c): formation enthalpy -335.4 kcal/mol (298 K).", "Measured on VF4 (P21/c): formation enthalpy -335.4 kcal/mol, or -2.909 eV/atom (298 K).", "Measured on VF4 (hexagonal): formation enthalpy -1403.3 kJ/mol (298 K).", "Measured on VF4 (P21/c): volume 12.83 Å³/atom (diffraction)."], "notes_on_the_results": {"notes": ["DFT reaches this structure both by itself and after a learned potential has taken the relaxation's first steps. No distortion of lower symmetry was looked for, except any that an order of spins or orbitals brings, so the crystal may be unstable against one.", "The crystal's relaxation began in space group P2_1/c with 20 atoms in the primitive cell, and ended within 0.03 Å of the higher symmetry of space group C2/m.", "Through its 6 F, V shares edges with 2 V.", "The strongest bonds, judged by their lengths, form chains, and the shortest contact between those is F–F at 2.76 Å.", "The crystal lies 52 meV per atom above another structure of this formula, a measured one (COD 1539645) in space group P2_1/c. That structure has a formation energy of −2.982 eV per atom and 12.0 Å³ per atom, and is listed with 10 atoms in its primitive cell. On its own mesh of k-points, that structure's gap is 2.1 eV in r²SCAN+U+rVV10 (a full calculation may find another magnetic order, and a gap that differs by about 1 eV).", "The magnetic order is undecided, since the lowest states are too close to rank with confidence.", "Occupations of the d shells' natural orbitals, out of 1 for each spin, with U = 1 eV on V: V, majority 0.99, 0.33, 0.23, 0.22 × 2 and minority 0.29, 0.22, 0.19, 0.18, 0.08.", "The electrons with a U may settle in several states, and this is the lowest that a search found in this cell.", "The band gap is indirect, from a point near k = (0.01, 0.18, 0.49) to the zone-boundary point k = (0.5, 0.5, −0.5). Both edges of the gap belong to the majority spin. The least direct gap within one spin lies at a point near k = (0.52, 0.19, −0.52). Here k is in the reciprocal axes of the conventional cell."]}, "run_times": {"relaxation_and_ground_state": ["The learned potential PET-OMat, first guess at the structure, which DFT may not use (20 atoms): 10 s on 4 vCPUs (AMD EPYC).", "r²SCAN+U+rVV10 single point, 27 runs (spin-polarised): from 7 s (40 atoms, 18 k-points, light settings) to 39 s (80 atoms, 12 k-points, light settings) on 16 vCPUs, summing to 8.0 min.", "r²SCAN+U+rVV10 single point, 4 runs: from 8 s (20 atoms, 36 k-points, light settings) to 25 s (5 atoms, 640 k-points, spin-polarised) on 4 vCPUs (Intel Xeon), summing to 77 s.", "r²SCAN+U+rVV10 search for the lowest filling of the orbitals, 3 runs (20 atoms, spin-polarised, light settings): from 29 s (18 k-points) to 37 s (12 k-points) on 4 vCPUs (Intel Xeon), summing to 1.7 min.", "r²SCAN+U+rVV10 relaxation, 9 runs (20 atoms, spin-polarised): from 10 s (24 k-points, 8 steps) to 58 s (36 k-points, 13 steps) on 16 vCPUs, summing to 4.5 min.", "r²SCAN+U+rVV10 single point with band energies, 2 runs (5 atoms, 640 k-points, spin-polarised): 6 s (bands at 37 k-points) and 18 s (bands at 243 k-points) on 16 vCPUs (Intel Xeon).", "Together these used 3.6 vCPU-hours."]}}